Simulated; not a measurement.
{"formula": "Y2Si2O7", "space_group": "C2/m", "property": "barrier to an ion's migration", "of": {"ion": "Y", "charge": 3, "mechanism": "vacancy", "path": "the easiest that leads in all three directions"}, "method": {"name": "r²SCAN in a supercell, on paths from nudged elastic bands in the learned potential PET-MAD", "program": "The DFT code, with UPET 0.3.1 and ASE 3.30 for the paths"}, "notes": ["The barrier is the least energy, above the lowest form of one isolated vacancy, at which the hops that were found join into one network in three directions. The energy to make the vacancy, its binding to other defects, and zero-point motion are left out.", "The supercell has 55 atoms and repeats every 9.0 Å, with the crystal's lattice held. The vacancy is made by removing Y³⁺, against a uniform background charge, so no polaron goes with it. A real vacancy may take a lower charge than that.", "The potential's own values come from structures that the learned potential PET-MAD relaxed and DFT didn't. The potential was trained on r²SCAN, and has no notion of charge.", "Within one search, any second potential only recalculates the energies, with no atom moved, and its figures aren't given here.", "Fixed settings of the search for hops, unless a run says otherwise: BFGS relaxes the defect's forms to 0.015 eV/Å or for 150 steps, whichever comes first. A band starts with 5 to 9 images between its ends, and has springs of 1 eV/Å² and the improved tangent. FIRE moves it to 0.3 eV/Å or for 25 steps, and then, with its top image climbing and looser limits for the others, to 0.04 eV/Å or for 80 steps. A band that passes a resting place is split there. A top image that hasn't settled is then moved on its own, by BFGS. A hop is given up if its ends relax to other places, if over 0.12 eV/Å is left on its top image, or if an atom jumps over 2.2 Å between images. In a larger cell BFGS relaxes each form and saddle to 0.01 eV/Å or for 110 steps, with a saddle kept from moving along its band. Any band still running 120 minutes into the search is stopped, and so is any relaxation at 180 minutes.", "Fixed settings of DFT's correction of a hop: it takes up to 10 quasi-Newton steps, which start from the potential's force constants and move no atom over 0.2 Å. They end once the next is predicted to change the energy by under 0.02 eV, or 0.06 after the last that is allowed, and that change is added. A saddle whose first forces reach 0.15 eV/Å (rms) is also tested by a step off it, if any step is left.", "The remaining notes are on the crystal's structure and ground state.", "The gap in r²SCAN is typically 20 to 30% too narrow, by our tests."], "caution": "Some of these results are doubtful; see the notes after them.", "structure": {"cell": {"a": 6.884, "b": 8.992, "c": 4.732, "beta": 101.8}, "sites": [["Y", "4g", 0, 0.3065, 0], ["Si", "4i", 0.2179, 0, 0.4128], ["O", "2c", 0, 0, 0.5], ["O", "4i", 0.3798, 0, 0.7144], ["O", "8j", 0.2357, 0.1489, 0.2224]], "relaxed_in": "r²SCAN", "starting_structure": "a measured one from the Crystallography Open Database"}, "values": {"barrier_in_all_three_directions_eV": 3.06, "hops_calculated_in_DFT": [{"between": "two Y sites", "length_Å": 3.59, "direction": "in the ab plane", "saddle_above_the_lowest_form_eV": 2.11}, {"between": "two Y sites", "length_Å": 3.48, "direction": "along b", "saddle_above_the_lowest_form_eV": 3.06}], "neighbours_of_the_moving_ion": {"at_the_limiting_saddle": "3 O at 1.99 to 2.32 Å, 3 more O at 2.52 to 2.76 Å and 3 Si at 2.97 to 3.28 Å", "nearest_other_atom_there": "Si at 3.53 Å", "nearest_O_when_it_is_on_its_lattice_site": "6 at 2.25 to 2.32 Å"}, "by_the_learned_potential_alone": {"barrier_in_all_three_directions_without_size_correction_eV": null, "energies_along_the_limiting_hop_without_size_correction_eV": [0.0, 0.26, 0.92, 2.52, 2.01, 1.01, 0.43, 0.21, 0.0], "limiting_hop_bows_by_Å": 0.2}}, "ground_state": {"method": "r²SCAN", "program": "dft", "energy_above_hull_meV_per_atom": 0, "magnetic_order": "none"}, "notes_on_the_results": {"notes": ["The path also needs 1 other kind of hop, with a lower saddle, which this calculation left to the potential.", "The barrier isn't corrected for the strain between the defect and its periodic copies, which is often worth 0.1 eV. The potential's correction, from a cell of 275 atoms (15.9 Å), wasn't applied, since its energies, on structures that it relaxed and DFT didn't, shift there against each other by up to 0.49 eV, which is more than strain would explain, so the cell's size may matter more than usual. By a sum over point charges, the charge's interaction with its copies makes the barrier too high by about 3.3 eV divided by the static permittivity, which wasn't calculated.", "On the potential's vacancy and saddle, r²SCAN found forces of 0.88 eV/Å (rms). Relaxing them in r²SCAN moved atoms by up to 0.30 Å. That took 4 steps for the vacancy and 5 steps for the saddle.", "The easiest path, which crosses the crystal along c, takes 1.41 eV, by a calculation that rests partly on structures which only the potential relaxed.", "The potential's own barrier has no value, since the top of a hop that may decide the barrier changes from 1.15 to 0.82 eV between supercells of 55 and 275 atoms. Taken as they stand, its energies give 2.52 eV in this supercell.", "The search follows a limited number of forms and hops, and can miss a lower path. Of 7 candidate hops, 6 were followed to a saddle."]}, "run_times": {"this_property": ["The learned potential PET-MAD, relaxations and nudged elastic bands for a vacancy's hops (54 atoms, at least 6 paths, minima and saddles relaxed again with 274 atoms): 23 min on 16 vCPUs (AMD EPYC).", "The learned potential PET-MAD, finite-difference Hessian to precondition DFT's steps, 3 runs (54 atoms): 33 to 45 s each on 4 vCPUs, summing to 1.9 min.", "r²SCAN single point, 18 runs (54 atoms, 1 k-point, charged cell): 9 to 15 s each on 4 vCPUs (AMD EPYC), summing to 3.3 min.", "Together these used 6.4 vCPU-hours."]}}